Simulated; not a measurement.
{"formula": "Y5BiSe4", "space_group": "C2/m", "property": "relaxed structure and formation energy", "method": {"name": "r²SCAN+rVV10", "program": "dft", "known_error": "On compounds with a large volume per atom in our tests, it missed measured formation enthalpies by 0.06 eV per atom and volumes by 1.7% on average. Its competing phases and elements may have used one too. Put on one zero, their energies agreed within 0.13 meV per atom in nine of ten, but about one magnetic run in fifty ended in another state."}, "notes": ["A learned potential took the relaxation's first steps, and DFT finished it. No distortion of lower symmetry was looked for, except any that an order of spins or orbitals brings, so the crystal may be unstable against one.", "The values with spin–orbit coupling rest on a further run, with no atom moved. All the others leave it out.", "The hull is built from a list of measured and predicted phases of these elements, in the same method. Most of those were relaxed by a learned potential and then loosely by DFT, which in a few left the potential's cell as it was.", "In our tests the cohesive energies of 22 transition metals missed by 0.4 eV per atom on average, and a compound carries its elements' errors in proportion.", "Without spin–orbit coupling, which lowers free atoms of Tl, Pb, Bi and Po, the cohesive energy is too high.", "The states at the Fermi level are averaged over about 0.1 eV.", "A label such as Y1 counts that element's sites, in the structure's order.", "The formation energy is relative to hcp Y (ferromagnetic in r²SCAN+rVV10, unlike the real metal; the moments lower that metal by about 40 meV per Y atom), rhombohedral Bi and trigonal Se.", "Our list of phases has no other structure of this formula, so none was compared."], "values": {"formation_energy_eV_per_atom": -1.839, "energy_above_hull_meV_per_atom": 22, "cohesive_energy_eV_per_atom": 5.35, "band_gap_eV": 0.0, "states_at_fermi_level_per_eV_per_atom": 0.48, "unenhanced_sommerfeld_coefficient_mJ_per_K2_per_mol_of_atoms": 1.13, "density_g_per_cm3": 6.42, "volume_Å3_per_atom": 25.06, "magnetic_order": "none", "formation_energy_with_spin_orbit_eV_per_atom": -1.834, "band_gap_with_spin_orbit_eV": 0.0, "states_at_fermi_level_with_spin_orbit_per_eV_per_atom": 0.48, "dimensions_of_bonding": 3, "is_polar": false, "nearest_neighbours_Å": {"Y–Se": 2.85, "Y–Bi": 3.05}, "neighbours": {"Y1": "6 Se (4 at 2.90 and 2 at 2.93 Å) [YSe₆ octahedron]", "Y2": "5 Se (1 at 2.85, 2 at 2.89 and 2 at 2.92 Å) and 1 Bi at 3.05 Å", "Y3": "4 Se (3 at 2.87 and 1 at 2.97 Å) and 2 Bi at 3.05 Å [YSe₄, with angles of 92, 93 and 172°]", "Bi": "6 Y at 3.05 Å [octahedron, angles 86 to 94°]", "Se1": "6 Y at 2.87 to 2.97 Å", "Se2": "6 Y at 2.85 to 2.92 Å"}, "shortest_distances_of_other_pairs_Å": {"Y–Y": 3.93}, "lowest_mixture_of_other_formulas": [{"formula": "YSe", "space_group": "Fm-3m", "share_of_atoms": 0.8, "formation_energy_eV_per_atom": -2.041, "structure_is_from": "the Materials Project"}, {"formula": "YBi", "space_group": "Fm-3m", "share_of_atoms": 0.2, "formation_energy_eV_per_atom": -1.141, "structure_is_from": "the Materials Project"}], "energy_above_that_mixture_meV_per_atom": 22}, "structure": {"cell": {"a": 13.683, "b": 4.151, "c": 10.118, "beta": 119.27}, "sites": [["Y", "2a", 0, 0, 0], ["Y", "4i", 0.2063, 0, 0.8145], ["Y", "4i", 0.3933, 0, 0.6108], ["Bi", "2c", 0, 0, 0.5], ["Se", "4i", 0.2041, 0, 0.2952], ["Se", "4i", 0.4044, 0, 0.103]], "relaxed_in": "r²SCAN+rVV10", "before_relaxation": {"source": "a calculated one from the Alexandria database", "space_group": "C2/m", "cell": {"a": 13.865, "b": 4.155, "c": 10.204, "beta": 119.46}, "sites": [["Y", "2a", 0, 0, 0], ["Y", "4i", 0.2064, 0, 0.8155], ["Y", "4i", 0.3924, 0, 0.6108], ["Bi", "2c", 0, 0, 0.5], ["Se", "4i", 0.2045, 0, 0.2946], ["Se", "4i", 0.4053, 0, 0.1036]]}}, "notes_on_the_results": {"notes": ["Through its 6 Se, Y1 shares edges with 12 Y, and corners with 6 Y (Y–Se–Y 173 to 176°). Through its 5 Se, Y2 shares edges with 8 Y, and corners with 9 Y (Y–Se–Y 95 to 179°). Through its 4 Se, Y3 shares edges with 5 Y, and corners with 10 Y (Y–Se–Y 93 to 179°). That count leaves out Bi.", "The relaxed crystal is itself among the listed phases, one from Alexandria.", "No lower state came from starting with parallel spins."]}, "run_times": {"relaxation_and_ground_state": ["The learned potential PET-MAD, first guess at the structure, which DFT may not use (10 atoms): 15 s on 4 vCPUs (AMD EPYC).", "r²SCAN+rVV10 single point, 2 runs (10 atoms): 16 s (144 k-points, light settings) and 21 s (48 k-points, spin-polarised) on 4 vCPUs (AMD EPYC).", "r²SCAN+rVV10 single point, 3 runs (10 atoms): from 8 s (144 k-points, spin-polarised, light settings) to 14 s (400 k-points) on 16 vCPUs (AMD EPYC), summing to 33 s.", "r²SCAN+rVV10 relaxation (10 atoms, 144 k-points, 5 steps): 15 s on 16 vCPUs (AMD EPYC).", "r²SCAN+rVV10 single point with band energies (10 atoms, 200 k-points, bands at 239 k-points): 12 s on 16 vCPUs (AMD EPYC).", "r²SCAN+rVV10 single point with density of states (10 atoms, 108 k-points, 864-point k-mesh for the density of states): 18 s on 16 vCPUs (AMD EPYC).", "r²SCAN+rVV10+SOC single point with density of states (10 atoms, 108 k-points, 864-point k-mesh for the density of states): 52 s on 16 vCPUs (AMD EPYC).", "Together these used 38 vCPU-minutes."]}}